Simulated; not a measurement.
{"series": "Core levels after a step on β-Si₃N₄(0001) with 6.0 NH₂ and 6.0 NH per nm²: a precursor of Si binds at N–H and loses NMe₂ as HNMe₂", "what_changes": "the rest of the precursor", "about": "These values are gathered from the members' own records, and the series may have further members that aren't given here. A pair of members is compared in the methods that have both. The methods disagree on it if two put it in opposite orders, each by more than any stated margin, and it's otherwise too close to tell if one is within that margin. Signs are counted likewise. A percentage is null where the mean size is within the margin. Agreement between methods doesn't show that they're right.", "quantities": [{"quantity": "Si 2p3/2 binding energy from the clean face's vacuum level, in eV", "methods_and_checks": ["Plane-wave PAW DFT in VASP 6.6.1, as the difference of total energies with and without a core hole, corrected on a surface for the hole's periodic images. Each functional takes the same structure, which r²SCAN+rVV10 in our DFT code relaxed, mostly from a learned potential's proposal. Each element's binding energies are tied to one measured line, so the functionals' agreement on their size shows little, and it's their changes between members that test them. The runs have a frozen core, and on our test molecules r²SCAN's 2p shifts of Al, Si, P and S were on average 6 to 7% larger than all-electron PySCF's, by up to 0.6 eV, and some metals' were off by as large a share or more. A small shift whose initial- and final-state parts nearly cancel can be off by a larger one. A member with unlike atoms of an element gives the sort that its note names. Unless the quantity names an element, that atom can be of another element from one member to the next, as the one that binds comes first. Outside metals each face has its own zero, its vacuum level, so a change of binding energy between faces includes that of their potentials, and spectra wouldn't show it as it stands. Members can differ in their site and coverage, and their own records have the known errors."], "members": [{"member": "SiH(NMe₂)₃", "note": "2p3/2 of Si in C4H13N2Si, bonded to H and 2 N, and to N of the surface; its sort is unchecked against measurements", "r²SCAN": 105.12, "HSE06": 105.14, "PBEsol": 105.01}, {"member": "SiMe₂(NMe₂)₂", "note": "2p3/2 of Si in C4H12NSi, bonded to N and 2 C, and to N of the surface; its sort is unchecked against measurements", "r²SCAN": 104.86, "HSE06": 104.88, "PBEsol": 104.79}], "agreement": {"margin": 0.1, "all methods": {"on_each_member's_sign": {"agree": 2, "disagree": 0}, "on_each_pair's_order": {"agree": 1, "disagree": 0}}, "HSE06 against r²SCAN": {"on_each_member's_sign": {"agree": 2, "disagree": 0}, "on_each_pair's_order": {"agree": 1, "disagree": 0}, "mean_difference": 0.02, "mean_absolute_difference_as_percent_of_the_mean_size": 0.0, "mean_absolute_difference_in_changes_between_members_as_percent_of_their_mean_size": 0.0}, "PBEsol against r²SCAN": {"on_each_member's_sign": {"agree": 2, "disagree": 0}, "on_each_pair's_order": {"agree": 1, "disagree": 0}, "mean_difference": -0.09, "mean_absolute_difference_as_percent_of_the_mean_size": 0.1, "mean_absolute_difference_in_changes_between_members_as_percent_of_their_mean_size": 15.4}}}, {"quantity": "N 1s binding energy from the clean face's vacuum level, in eV", "methods_and_checks": ["Plane-wave PAW DFT in VASP 6.6.1, as the difference of total energies with and without a core hole, corrected on a surface for the hole's periodic images. Each functional takes the same structure, which r²SCAN+rVV10 in our DFT code relaxed, mostly from a learned potential's proposal. Each element's binding energies are tied to one measured line, so the functionals' agreement on their size shows little, and it's their changes between members that test them. The runs have a frozen core, and on our test molecules r²SCAN's 2p shifts of Al, Si, P and S were on average 6 to 7% larger than all-electron PySCF's, by up to 0.6 eV, and some metals' were off by as large a share or more. A small shift whose initial- and final-state parts nearly cancel can be off by a larger one. A member with unlike atoms of an element gives the sort that its note names. Unless the quantity names an element, that atom can be of another element from one member to the next, as the one that binds comes first. Outside metals each face has its own zero, its vacuum level, so a change of binding energy between faces includes that of their potentials, and spectra wouldn't show it as it stands. Members can differ in their site and coverage, and their own records have the known errors."], "members": [{"member": "SiH(NMe₂)₃", "note": "1s of N in C4H13N2Si, bonded to 2 C and Si; its sort is unchecked against measurements", "r²SCAN": 402.66, "HSE06": 402.67, "PBEsol": 402.78}, {"member": "SiMe₂(NMe₂)₂", "note": "1s of N in C4H12NSi, bonded to 2 C and Si; its sort is unchecked against measurements", "r²SCAN": 402.69, "HSE06": 402.72, "PBEsol": 402.81}], "agreement": {"margin": 0.1, "all methods": {"on_each_member's_sign": {"agree": 2, "disagree": 0}, "on_each_pair's_order": {"agree": 0, "disagree": 0, "too_close_to_tell": 1}}, "HSE06 against r²SCAN": {"on_each_member's_sign": {"agree": 2, "disagree": 0}, "on_each_pair's_order": {"agree": 0, "disagree": 0, "too_close_to_tell": 1}, "mean_difference": 0.02, "mean_absolute_difference_as_percent_of_the_mean_size": 0.0, "mean_absolute_difference_in_changes_between_members_as_percent_of_their_mean_size": null}, "PBEsol against r²SCAN": {"on_each_member's_sign": {"agree": 2, "disagree": 0}, "on_each_pair's_order": {"agree": 0, "disagree": 0, "too_close_to_tell": 1}, "mean_difference": 0.12, "mean_absolute_difference_as_percent_of_the_mean_size": 0.0, "mean_absolute_difference_in_changes_between_members_as_percent_of_their_mean_size": null}}}, {"quantity": "C 1s binding energy from the clean face's vacuum level, in eV", "methods_and_checks": ["Plane-wave PAW DFT in VASP 6.6.1, as the difference of total energies with and without a core hole, corrected on a surface for the hole's periodic images. Each functional takes the same structure, which r²SCAN+rVV10 in our DFT code relaxed, mostly from a learned potential's proposal. Each element's binding energies are tied to one measured line, so the functionals' agreement on their size shows little, and it's their changes between members that test them. The runs have a frozen core, and on our test molecules r²SCAN's 2p shifts of Al, Si, P and S were on average 6 to 7% larger than all-electron PySCF's, by up to 0.6 eV, and some metals' were off by as large a share or more. A small shift whose initial- and final-state parts nearly cancel can be off by a larger one. A member with unlike atoms of an element gives the sort that its note names. Unless the quantity names an element, that atom can be of another element from one member to the next, as the one that binds comes first. Outside metals each face has its own zero, its vacuum level, so a change of binding energy between faces includes that of their potentials, and spectra wouldn't show it as it stands. Members can differ in their site and coverage, and their own records have the known errors."], "members": [{"member": "SiH(NMe₂)₃", "note": "1s of C in C4H13N2Si, bonded to 3 H and N; its sort is unchecked against measurements", "r²SCAN": 290.24, "HSE06": 290.24, "PBEsol": 290.19}, {"member": "SiMe₂(NMe₂)₂", "note": "1s of C in C4H12NSi, bonded to 3 H and Si; its sort is unchecked against measurements", "r²SCAN": 288.3, "HSE06": 288.33, "PBEsol": 288.32}], "agreement": {"margin": 0.1, "all methods": {"on_each_member's_sign": {"agree": 2, "disagree": 0}, "on_each_pair's_order": {"agree": 1, "disagree": 0}}, "HSE06 against r²SCAN": {"on_each_member's_sign": {"agree": 2, "disagree": 0}, "on_each_pair's_order": {"agree": 1, "disagree": 0}, "mean_difference": 0.015, "mean_absolute_difference_as_percent_of_the_mean_size": 0.0, "mean_absolute_difference_in_changes_between_members_as_percent_of_their_mean_size": 1.5}, "PBEsol against r²SCAN": {"on_each_member's_sign": {"agree": 2, "disagree": 0}, "on_each_pair's_order": {"agree": 1, "disagree": 0}, "mean_difference": -0.015, "mean_absolute_difference_as_percent_of_the_mean_size": 0.0, "mean_absolute_difference_in_changes_between_members_as_percent_of_their_mean_size": 3.6}}}, {"quantity": "shift from the substrate's own line, of a surface atom that the species has changed, in eV", "methods_and_checks": ["Plane-wave PAW DFT in VASP 6.6.1, as the difference of total energies with and without a core hole, corrected on a surface for the hole's periodic images. Each functional takes the same structure, which r²SCAN+rVV10 in our DFT code relaxed, mostly from a learned potential's proposal. Each element's binding energies are tied to one measured line, so the functionals' agreement on their size shows little, and it's their changes between members that test them. The runs have a frozen core, and on our test molecules r²SCAN's 2p shifts of Al, Si, P and S were on average 6 to 7% larger than all-electron PySCF's, by up to 0.6 eV, and some metals' were off by as large a share or more. A small shift whose initial- and final-state parts nearly cancel can be off by a larger one. A member with unlike atoms of an element gives the sort that its note names. Unless the quantity names an element, that atom can be of another element from one member to the next, as the one that binds comes first. Outside metals each face has its own zero, its vacuum level, so a change of binding energy between faces includes that of their potentials, and spectra wouldn't show it as it stands. Members can differ in their site and coverage, and their own records have the known errors."], "members": [{"member": "SiH(NMe₂)₃", "note": "1s of surface N bonded to H and Si, and to Si of the species; its sort is unchecked against measurements", "r²SCAN": 0.99, "HSE06": 0.97, "PBEsol": 0.93}, {"member": "SiMe₂(NMe₂)₂", "note": "1s of surface N bonded to H and Si, and to Si of the species; its sort is unchecked against measurements", "r²SCAN": 0.72, "HSE06": 0.72, "PBEsol": 0.66}], "agreement": {"margin": 0.1, "all methods": {"on_each_member's_sign": {"agree": 2, "disagree": 0}, "on_each_pair's_order": {"agree": 1, "disagree": 0}}, "HSE06 against r²SCAN": {"on_each_member's_sign": {"agree": 2, "disagree": 0}, "on_each_pair's_order": {"agree": 1, "disagree": 0}, "mean_difference": -0.01, "mean_absolute_difference_as_percent_of_the_mean_size": 1.2, "mean_absolute_difference_in_changes_between_members_as_percent_of_their_mean_size": 7.4}, "PBEsol against r²SCAN": {"on_each_member's_sign": {"agree": 2, "disagree": 0}, "on_each_pair's_order": {"agree": 1, "disagree": 0}, "mean_difference": -0.06, "mean_absolute_difference_as_percent_of_the_mean_size": 7.0, "mean_absolute_difference_in_changes_between_members_as_percent_of_their_mean_size": 0.0}}}]}